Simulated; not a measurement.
{"formula": "CsAu(IO3)4", "space_group": "C2", "property": "effective masses", "method": {"name": "r²SCAN without spin–orbit coupling or phonons, as the bare bands' conductivity masses, averaged over each edge's carriers at 300 K", "program": "The DFT code and BoltzTraP2 26.3.1"}, "notes": ["A carrier's mass is the harmonic mean over directions.", "The distance to the next band is the least at one k-point, among the states within 0.1 eV of the edge.", "A density-of-states mass gives the effective density of states at 300 K, and can lie under the conductivity mass where a band isn't parabolic.", "Spin–orbit coupling on its heavy atoms can change the masses markedly.", "Coordinates of k are in the reciprocal axes of the conventional cell.", "The remaining notes are on the crystal's structure and ground state.", "In our tests on compounds of Rh, Ir, Pd, Pt or Au with oxygen or a halogen, the gap in r²SCAN was typically 30 to 50% narrower than HSE06's, which may itself be too wide."], "caution": "Some of these results are doubtful; see the notes after them.", "structure": {"cell": {"a": 13.882, "b": 5.673, "c": 8.477, "beta": 108.63}, "sites": [["Cs", "2a", 0, -0.0013, 0], ["Au", "2b", 0, 0.8193, 0.5], ["I", "4c", 0.155, 0.5262, 0.349], ["I", "4c", 0.1788, 0.5765, 0.8308], ["O", "4c", 0.0334, 0.455, 0.2042], ["O", "4c", 0.0986, 0.8389, 0.7283], ["O", "4c", 0.1184, 0.8257, 0.4139], ["O", "4c", 0.1517, 0.3624, 0.5292], ["O", "4c", 0.202, 0.699, 0.0361], ["O", "4c", 0.2069, 0.1661, 0.2076]], "relaxed_in": "r²SCAN", "starting_structure": "a measured one from the Crystallography Open Database"}, "values": {"electron_mass_mₑ": 5.8, "electron_masses_by_direction_mₑ": {"at 6° from a": 2.5, "at 6° from the normal to the ab plane": 16, "along b": 19}, "electron_density_of_states_mass_mₑ": 10, "effective_density_of_conduction_states_at_300_K_per_cm3": 8.2e+20, "conduction_bottom_at": "zone-boundary point k = (1, 0, 0)", "distance_to_the_next_conduction_band_eV": 1.18, "hole_mass_mₑ": 13, "hole_masses_by_direction_mₑ": {"along a": 10, "normal to the ab plane": 12, "along b": 21}, "hole_density_of_states_mass_mₑ": 11, "effective_density_of_valence_states_at_300_K_per_cm3": 9.2e+20, "valence_top_at": "near k = (0, 0.2, 0.5)", "distance_to_the_next_valence_band_eV": 0.01}, "ground_state": {"method": "r²SCAN", "program": "dft", "energy_above_hull_meV_per_atom": 5, "magnetic_order": "none"}, "notes_on_the_results": {"notes": ["HSE06 puts the valence top at zone-boundary point k = (1, 0, −0.5), so the holes' masses may differ from these.", "The remaining notes are on the crystal's structure and ground state.", "The crystal lies 5 meV per atom above another structure of this formula, a measured one (COD 4336344) in space group P-1."], "on_the_method": {"known_error": "We have no test on bands as narrow as its electrons' and holes', whose masses depend strongly on the functional, and whose real carriers often hop as small polarons."}}, "run_times": {"this_property": ["r²SCAN single point with band energies, 4 runs (18 atoms, 36 k-points): from 19 s (bands at 58 k-points) to 43 s (bands at 320 k-points) on 16 vCPUs (AMD EPYC), summing to 2.3 min.", "r²SCAN single point with band energies (18 atoms, 36 k-points, bands at 2 k-points): 24 s on 4 vCPUs (AMD EPYC).", "BoltzTraP2, band interpolation and Boltzmann transport (18 atoms, 6 bands, 307 irreducible k-points): 4 s on 4 vCPUs (Intel Xeon).", "Together these used 39 vCPU-minutes."]}}